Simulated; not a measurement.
{"formula": "Ba2CuGa3Sn4", "space_group": "P-4m2", "property": "orbital make-up of the electronic states", "method": {"name": "r²SCAN, with Löwdin's projections of the states", "program": "our DFT code", "known_error": "In our tests on 61 crystals, our DFT code and VASP agreed within 0.05 eV on a centre and 1 point on a share nine times in ten, but another choice of orbitals often changes a share by 10 to 60% of itself, and typically moves a centre by 0.1 eV, or by 0.3 for an early metal's d and 0.7 for a metal's p."}, "notes": ["Our DFT code projects the states on free atoms' orbitals, made orthogonal by Löwdin's method, and our own script averages over energy, so counts and shares are approximate.", "A shell's centre is the mean energy of the middle 80% of its filled states, over all its element's atoms, and its marks are the means around their 10% and 90% points. Its count includes its share of the bonds, so a formally empty shell has one too.", "Energies are from the Fermi level, and states are counted down to −12 eV, or −17 for Ba 5p, Ga 4s, Ga 4p, Sn 5s and Sn 5p. A shell may have gaps between its marks, so its centre is a mean and needn't be a level. Weight in a distant band can pull a mark far out, and the centre too.", "Densities of states are of both spins, and are converged to about 5%, except beside narrow peaks and in dips. Those at the Fermi level are averaged over about 0.1 eV, so beside a steep edge they take in its tail.", "The rest of the states lies in shells that aren't named, such as most elements' outer s, or in no orbital, as between the atoms. Most metals' empty p shells aren't projected on, so their neighbours' counts and shares take in part of that weight.", "The empty d shell of Ba is projected on for the shares, and not for the counts.", "The d shell of Ba is wide enough to take in part of the neighbours' states, so its weight at the Fermi level can be too high.", "These states are calculated without spin–orbit coupling, which would split Ba 5p and Sn 5p.", "The remaining notes are on the crystal's structure and ground state.", "r²SCAN puts grey tin, the reference for Sn, about 0.1 eV per atom too far below white tin, the metal (against the real difference in Mehl et al., arXiv:2010.07168). So a metal's formation energy can be about 0.1 eV too high for each Sn atom, as our fit to measured intermetallics also finds, with a wide scatter. That changes its energy above the hull only where elemental Sn is a competing phase."], "structure": {"cell": {"a": 4.936, "c": 10.778}, "sites": [["Ba", "2g", 0, 0.5, 0.2356], ["Cu", "1a", 0, 0, 0], ["Ga", "1b", 0.5, 0.5, 0], ["Ga", "2g", 0, 0.5, 0.6298], ["Sn", "1c", 0.5, 0.5, 0.5], ["Sn", "1d", 0, 0, 0.5], ["Sn", "2g", 0, 0.5, 0.8814]], "relaxed_in": "r²SCAN", "starting_structure": "a calculated one from the Alexandria database"}, "values": {"filled_shells": {"Ba 5p": {"electrons_per_atom": 6.0, "centre_eV": -14.17, "lower_mark_eV": -14.3, "upper_mark_eV": -13.6}, "Cu 3d": {"electrons_per_atom": 9.8, "centre_eV": -2.8, "lower_mark_eV": -3.3, "upper_mark_eV": -2.1}, "Ga 4s": {"electrons_per_atom": 1.2, "centre_eV": -6.65, "lower_mark_eV": -9.8, "upper_mark_eV": -2.3}, "Ga 4p": {"electrons_per_atom": 2.3, "centre_eV": -3.71, "lower_mark_eV": -8.8, "upper_mark_eV": -0.9}, "Sn 5s": {"electrons_per_atom": 1.4, "centre_eV": -7.4, "lower_mark_eV": -9.9, "upper_mark_eV": -2.5}, "Sn 5p": {"electrons_per_atom": 2.9, "centre_eV": -2.96, "lower_mark_eV": -7.5, "upper_mark_eV": -0.7}}, "states_at_the_fermi_level_per_eV_per_atom": 0.33, "mean_states_per_eV_per_atom_in_ranges_from_the_fermi_level": {"−1.5 to 0 eV": 0.4, "−0.3 to 0 eV": 0.33, "0 to 0.3 eV": 0.31, "0 to 1.5 eV": 0.42}, "shares_at_the_fermi_level_percent": {"Sn 5p": 40, "Ga 4p": 19, "Ba 5d": 15, "Ga 4s": 8, "Sn 5s": 8, "Cu 3d": 2, "the rest": 8}, "states_at_the_fermi_level_per_eV_per_atom_of_its_element": {"Ba 5d": 0.24, "Cu 3d": 0.081, "Ga 4s": 0.091, "Ga 4p": 0.21, "Sn 5s": 0.063, "Sn 5p": 0.33}}, "ground_state": {"method": "r²SCAN", "program": "our DFT code", "energy_above_hull_meV_per_atom": 61, "magnetic_order": "none"}, "notes_on_the_results": {"notes": ["Within 1.5 eV of the Fermi level the density of states, per eV and atom and averaged over about 0.1 eV, is highest (0.55) at −1.05 eV. Within 1.5 eV of the Fermi level it is lowest (0.28) at +0.20 eV."]}, "run_times": {"this_property": ["Our DFT code, r²SCAN single point with density of states, 2 runs (10 atoms, 196 k-points, 1,014-point k-mesh for the density of states): 34 to 42 s each on 16 vCPUs (AMD EPYC).", "Of these, the runs added for the analysis of the shells (methods run: r²SCAN) used 9.1 vCPU-minutes.", "Of these, the runs added for the analysis of the Fermi level (methods run: r²SCAN) used 11 vCPU-minutes.", "A calculation may also rest on runs that weren't added for it."]}}